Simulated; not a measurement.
{"molecule": "Ti(O)H2", "what": "The cross section and rate for the ionisation of dihydridooxotitanium by electrons, with its polarisability, in the gas", "formula": "H2OTi", "about": "Each species is calculated as one molecule in vacuum, in its lowest form found. Molecules are chosen to fill series, and some have never been made.", "series": ["The ions of M(O)H2, in the gas", "The ions of Ti(O)X2, in the gas", "The ions of Ti(O)Hₙ, in the gas"], "method": {"structure": "The lowest form found of the neutral, a singlet, from starts that the learned potential OrbMol-v2 proposed. It was relaxed in ωB97X-D3(BJ), in PySCF.", "cross_section": "The binary-encounter-Bethe (BEB) model of Kim and Rudd (Phys. Rev. A 50, 3954), a formula with no fitted constant, on the binding and kinetic energies of Hartree–Fock orbitals from PySCF 2.15.1. Those are in def2-TZVP. The level with the largest share (99%) of the orbital that ωB97X-D3(BJ)'s ion lacks is moved to ωB97M-V's vertical ionisation energy, as is any that lies above that, and the others keep Hartree–Fock's energies, which are often too deep. The rates depend strongly on those levels, so they're rougher than the peak. It's the total over all the ions that a collision gives, but leaves out excitation followed by autoionisation. Orbitals of like energies are listed together. Atoms beyond Ne have that basis uncontracted, and SBKJC core potentials, after Huo and Kim (Chem. Phys. Lett. 319, 576). Ionisation from those cores is left out.", "on_G₀W₀'s_levels": "The same sum, on ωB97X-D3(BJ)'s orbitals in that basis, with their binding energies from PySCF's G₀W₀ (density-fitted, by analytic continuation), and with no level moved. Each estimates a band of the photoelectron spectrum, without spin–orbit coupling, though beyond about 20 eV a real band often breaks up into satellites. Levels that DFT puts deeper than 40 eV only keep DFT's energies, and are marked so. A level's make-up is Löwdin's, in the free atoms' orbitals.", "dipole_and_polarisability": "ωB97M-V without its VV10 term, in PySCF, with all electrons in x2c-TZVPPall and diffuse functions. The polarisability is the electronic part alone, from the dipole in small static fields."}, "checks_against_measurements": ["On 1 measured peak cross section of a transition metal's compound, BEB on Hartree–Fock's levels is off by 0.30 Å² (2.0%), but that is too few to judge. BEB on G₀W₀'s levels is off by 9.7%.", "The rates, and the cross sections away from the peak, aren't checked.", "On 23 measured first photoelectron bands of transition metals' compounds (mostly closed shells), G₀W₀ is off by a mean of 0.25 eV (2.6%) and at most 0.7 eV, which passes the limit of 5% that was set beforehand. Their deeper levels aren't checked.", "On 16 measured polarisabilities (of hydrides, halides, three metallocenes and OsO4), ωB97M-V is off by a mean of 0.31 Å³ (3.6%), which passes the limit of 6% that was set beforehand, as do its trends. It had no case like this one, so this counts as unchecked."], "vertical_ionisation_energy_eV": {"ωB97M-V": 10.76, "PBE0-D3(BJ)": 10.5, "r²SCAN-D4": 10.37, "B2GP-PLYP-D3(BJ)": 10.41, "CCSD(T)": 10.52}, "Hartree–Fock_orbitals_[binding_eV,kinetic_eV,electrons]": [[11.6, 26.8, 2, "moved to the ionisation energy"], [12.3, 19.0, 2], [13.7, 58.6, 4], [14.1, 76.2, 2], [32.7, 85.6, 2], [52.4, 66.6, 4], [53.4, 63.8, 2], [82.9, 37.3, 2], [559.3, 794.6, 2]], "BEB_cross_section_Å²": {"12 eV": 0.153, "15 eV": 0.936, "20 eV": 2.44, "30 eV": 4.25, "50 eV": 5.57, "70 eV": 5.88, "100 eV": 5.78, "200 eV": 4.73, "500 eV": 2.87, "1000 eV": 1.77}, "its_peak": {"eV": 76, "Å²": 5.89}, "BEB_rate_coefficient_for_Maxwellian_electrons_m³_per_s": {"kT = 2 eV": {"value": 1.3e-16, "with_the_methods'_highest_and_lowest_ionisation_energies": [1.3e-16, 1.5e-16]}, "kT = 3 eV": {"value": 1.2e-15, "with_the_methods'_highest_and_lowest_ionisation_energies": [1.2e-15, 1.3e-15]}, "kT = 5 eV": {"value": 8.3e-15, "with_the_methods'_highest_and_lowest_ionisation_energies": [8.3e-15, 8.8e-15]}, "kT = 10 eV": {"value": 4.3e-14, "with_the_methods'_highest_and_lowest_ionisation_energies": [4.3e-14, 4.4e-14]}}, "on_G₀W₀'s_levels": {"G₀W₀_levels_[binding_eV,kinetic_eV,electrons,make-up]": [[10.7, 31.8, 2, "67% H 1s, 22% Ti 3d"], [11.4, 21.4, 2, "60% H 1s, 22% Ti 4s"], [12.6, 77.4, 2, "72% O 2p, 20% Ti 3d"], [12.7, 64.0, 4, "71% O 2p, 26% Ti 3d"], [27.6, 87.5, 2, "82% O 2s"], [45.2, 64.7, 6, "97% Ti 3p", "DFT's"], [70.3, 36.7, 2, "97% Ti 3s", "DFT's"], [523.0, 793.8, 2, "100% O 1s", "DFT's"]], "BEB_cross_section_Å²": {"12 eV": 0.223, "15 eV": 1.25, "20 eV": 2.83, "30 eV": 4.69, "50 eV": 6.09, "70 eV": 6.45, "100 eV": 6.36, "200 eV": 5.21, "500 eV": 3.17, "1000 eV": 1.95}, "its_peak": {"eV": 78, "Å²": 6.47}, "BEB_rate_coefficient_for_Maxwellian_electrons_m³_per_s": {"kT = 2 eV": 1.7e-16, "kT = 3 eV": 1.5e-15, "kT = 5 eV": 9.8e-15, "kT = 10 eV": 4.8e-14}, "agreement": "Its first level, at 10.66 eV, is 1% below ωB97M-V's vertical ionisation energy. Its peak is 10% above that on Hartree–Fock's levels, and its rate at kT = 3 eV is 25% above theirs."}, "in_ωB97M-V": {"dipole_moment_D": 3.96, "mean_polarisability_Å³": 6.1}, "atoms_in_ωB97X-D3(BJ)_Å": "Ti 0.000 0.000 0.000; O 0.497 -1.453 -0.375; H -1.364 0.393 -0.977; H 1.346 1.076 -0.008", "run_times": ["ωB97X-D3(BJ) relaxations of a neutral species, with its vibrations, and its single points in four functionals and with spin–orbit coupling, and its ions at that structure, its Hartree–Fock orbitals and its dipole in small fields, in PySCF (4 atoms): 136 s on 4 vCPUs (AMD EPYC).", "ωB97X-D3(BJ) single points of a neutral and its cation, with the neutral's Hartree–Fock orbitals and G0W0 levels, in PySCF (4 atoms): 28 s on 4 vCPUs (Intel Xeon)."]}